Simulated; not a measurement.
{"formula": "La6Pt3Ag", "space_group": "P2_1/m", "property": "Bader charges", "method": {"name": "r²SCAN, with Bader's analysis of the density", "program": "our DFT code", "known_error": "In our tests on over 100 crystals, our DFT code's and VASP's mean charges of an element differed by 0.01 e in the median, and by about 0.3 e at most, in perchlorates, where our DFT code's match a calculation with all the electrons."}, "notes": ["Sites are numbered by element in the order of the structure's list, and are given only where an element's atoms differ by 0.05 e or more.", "A Bader charge is not an oxidation state: in a salt it's usually smaller, and in an alloy it also counts how the atoms share the space.", "Our own script averages the atoms' charges, and gives any maximum of the density on a bond between two like atoms of a non-metal or metalloid to those atoms.", "Electrons between the atoms, as in an electride, count as an atom's unless the density has a maximum there.", "The values leave out spin–orbit coupling."], "caution": "The crystal's structure or ground state is in some doubt; see the notes after the results.", "values": {"mean_charges_e": {"La": 1.28, "Pt": -2.07, "Ag": -1.46}, "charges_of_unlike_sites_e": {"La1": 1.33, "La2": 1.34, "La3": 1.33, "La4": 1.38, "La5": 1.26, "La6": 1.04, "Pt1": -2.13, "Pt2": -2.07, "Pt3": -2.02}, "mean_basin_volumes_Å3": {"La": 27.9, "Pt": 37.2, "Ag": 37.7}}, "structure": {"cell": {"a": 12.319, "b": 4.272, "c": 12.959, "beta": 111.81}, "sites": [["La", "2e", 0.0541, 0.25, 0.3913], ["La", "2e", 0.2406, 0.25, 0.7801], ["La", "2e", 0.4061, 0.25, 0.5635], ["La", "2e", 0.445, 0.25, 0.1057], ["La", "2e", 0.7449, 0.25, 0.7479], ["La", "2e", 0.9142, 0.25, 0.0629], ["Pt", "2e", -0.0009, 0.25, 0.7762], ["Pt", "2e", 0.4235, 0.25, 0.3375], ["Pt", "2e", 0.668, 0.25, 0.0515], ["Ag", "2e", 0.7938, 0.25, 0.4252]], "relaxed_in": "r²SCAN", "starting_structure": "a calculated one from the Alexandria database"}, "ground_state": {"method": "r²SCAN", "program": "our DFT code", "energy_above_hull_meV_per_atom": 57, "magnetic_order": "ferromagnetic"}, "notes_on_the_results": {"notes": ["The remaining notes are on the crystal's structure and ground state.", "DFT often gives a metal weak moments that the real one lacks, so this one's may not be real."]}, "run_times": {"this_property": ["Our DFT code, r²SCAN single point with Bader charges (20 atoms, 144 k-points, spin-polarised): 3.9 min on 16 vCPUs (Intel Xeon)."]}}